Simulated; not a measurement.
{"formula": "CaGeSeO6", "space_group": "P-31c", "property": "phonon spectrum", "method": {"name": "harmonic phonons by finite displacements in r²SCAN", "program": "The DFT code for the forces and phonopy 4.13 for the interpolation, with our own scripts for the force constants and sums", "known_error": "In our tests of r²SCAN on insulators without moments, the highest optical frequency at Γ, without any longitudinal shift, was typically 1.3% from the measured one (91 crystals) and the entropy at 298 K 1.2% (62), with nine in ten within about 6 and 4%, but one soft polar mode was 30% too low."}, "notes": ["The force constants are from frozen waves at 4 distinct wavevectors, on a superlattice that is at least 9 Å across.", "The LO–TO splitting is from Born charges and ε∞ found by perturbation theory with r²SCAN.", "The optical frequencies at Γ are without the shift of the longitudinal modes.", "On a superlattice under 10 Å across the displacements may be off by 5% or more, since it has few of the long waves on which they rest.", "The sums over the modes are given whether or not the crystal survives to each temperature, and leave out anharmonicity and thermal expansion.", "An instability between the calculated wavevectors could be missed, as could a weak one to a uniform strain.", "The Debye temperature is that of a Debye spectrum with the same mean frequency, and can lie far from the usual one, which rests on the sound waves.", "The dispersion's lines are in the reciprocal axes of the conventional cell, and run from Γ up to the wave that doubles the primitive cell. A point with * is interpolated, which is least sure for the lowest branches, and can make a real mode imaginary. At ζ = 0 the longitudinal modes have their shift for that direction. On a superlattice under 10 Å across, a low mode with * can be off by half or more, as one was in our test of HfVGe.", "The remaining notes are on the crystal's structure and ground state.", "The gap in r²SCAN is typically 20 to 30% too narrow, by our tests."], "structure": {"cell": {"a": 4.873, "c": 10.151}, "sites": [["Ca", "2b", 0, 0, 0], ["Ge", "2c", "1/3", "2/3", 0.25], ["Se", "2d", "2/3", "1/3", 0.25], ["O", "12i", 0.0133, 0.3826, 0.6485]], "relaxed_in": "r²SCAN", "starting_structure": "a calculated one from the Alexandria database"}, "values": {"has_imaginary_modes": false, "highest_frequency_cm-1": 769, "optical_frequencies_at_gamma_cm-1": [79, 79, 125, 174, 174, 192, 192, 196, 196, 217, 252, 252, 267, 267, 296, 333, 342, 342, 348, 348, 348, 370, 380, 409, 409, 409, 409, 500, 500, 508, 508, 526, 526, 538, 538, 595, 595, 599, 599, 622, 627, 649, 684, 686, 730, 734, 737, 737, 740, 740, 766], "highest_longitudinal_frequency_at_gamma_cm-1": 769, "frequencies_at_zone_boundary_cm-1": {"A": [53, 53, 53, 53, 87, 87, 185, 185, 185, 185, 197, 197, 259, 259, 259, 259, 276, 276, 345, 345, 345, 345, 355, 355, 375, 375, 409, 409, 409, 409, 503, 503, 503, 503, 533, 533, 533, 533, 597, 597, 597, 597, 624, 624, 685, 685, 732, 732, 738, 738, 738, 738, 768, 768], "M": [88, 93, 106, 121, 152, 162, 176, 181, 185, 203, 210, 224, 253, 262, 264, 271, 276, 288, 302, 303, 315, 323, 330, 337, 337, 347, 422, 426, 438, 450, 503, 507, 512, 513, 566, 568, 602, 608, 609, 612, 614, 632, 639, 650, 650, 673, 683, 713, 729, 729, 734, 735, 738, 750], "L": [98, 98, 118, 118, 139, 139, 185, 185, 200, 200, 211, 211, 256, 256, 268, 268, 280, 280, 308, 308, 316, 316, 333, 333, 342, 342, 424, 424, 444, 444, 505, 505, 513, 513, 567, 567, 606, 606, 615, 615, 622, 622, 634, 634, 667, 667, 699, 699, 729, 729, 733, 733, 747, 747]}, "dispersion_cm-1": {"(ζ, 0, 0)": {"ζ = 0": [0, 0, 0, 79, 79, 125, 174, 175, 192, 196, 196, 210, 217, 252, 253, 267, 267, 296, 333, 342, 348, 348, 348, 370, 380, 389, 409, 409, 409, 413, 500, 502, 508, 508, 526, 538, 538, 595, 595, 599, 599, 622, 627, 649, 684, 686, 730, 730, 734, 737, 737, 740, 740, 766], "ζ = 1/4*": [58, 84, 87, 106, 143, 157, 158, 177, 183, 194, 202, 209, 213, 247, 256, 266, 268, 277, 321, 327, 342, 344, 349, 356, 364, 370, 416, 418, 425, 434, 502, 508, 515, 522, 538, 541, 591, 592, 603, 606, 613, 623, 626, 635, 684, 689, 702, 715, 731, 732, 734, 739, 741, 756], "ζ = 1/2": [88, 93, 106, 121, 152, 162, 176, 181, 185, 203, 210, 224, 253, 262, 264, 271, 276, 288, 302, 303, 315, 323, 330, 337, 337, 347, 422, 426, 438, 450, 503, 507, 512, 513, 566, 568, 602, 608, 609, 612, 614, 632, 639, 650, 650, 673, 683, 713, 729, 729, 734, 735, 738, 750]}, "(ζ, ζ, 0)": {"ζ = 0": [0, 0, 0, 79, 79, 125, 174, 175, 192, 196, 196, 210, 217, 252, 253, 267, 267, 296, 333, 342, 348, 348, 348, 370, 380, 389, 409, 409, 409, 413, 500, 502, 508, 508, 526, 538, 538, 595, 595, 599, 599, 622, 627, 649, 684, 686, 730, 730, 734, 737, 737, 740, 740, 766], "ζ = 1/3*": [123, 123, 137, 137, 170, 170, 172, 174, 180, 180, 211, 225, 246, 253, 255, 255, 268, 268, 304, 304, 320, 320, 349, 349, 357, 362, 394, 394, 445, 454, 492, 500, 535, 535, 568, 568, 593, 593, 605, 605, 634, 634, 636, 664, 664, 670, 684, 684, 728, 728, 733, 733, 745, 749], "ζ = 1/2": [88, 93, 106, 121, 152, 162, 176, 181, 185, 203, 210, 224, 253, 262, 264, 271, 276, 288, 302, 303, 315, 323, 330, 337, 337, 347, 422, 426, 438, 450, 503, 507, 512, 513, 566, 568, 602, 608, 609, 612, 614, 632, 639, 650, 650, 673, 683, 713, 729, 729, 734, 735, 738, 750]}, "(0, 0, ζ)": {"ζ = 0": [0, 0, 0, 79, 79, 125, 174, 174, 192, 192, 196, 199, 252, 252, 264, 267, 267, 296, 333, 342, 342, 348, 348, 369, 370, 380, 409, 409, 409, 409, 500, 500, 508, 508, 526, 526, 538, 538, 595, 595, 599, 599, 622, 627, 684, 686, 730, 734, 737, 737, 740, 740, 766, 769], "ζ = 1/4*": [28, 28, 46, 71, 71, 115, 178, 178, 190, 190, 196, 198, 254, 254, 264, 264, 267, 288, 341, 343, 343, 347, 347, 365, 372, 378, 409, 409, 409, 409, 500, 500, 506, 506, 528, 528, 537, 537, 595, 595, 598, 598, 622, 626, 684, 686, 731, 734, 737, 737, 739, 739, 767, 769], "ζ = 1/2": [53, 53, 53, 53, 87, 87, 185, 185, 185, 185, 197, 197, 259, 259, 259, 259, 276, 276, 345, 345, 345, 345, 355, 355, 375, 375, 409, 409, 409, 409, 503, 503, 503, 503, 533, 533, 533, 533, 597, 597, 597, 597, 624, 624, 685, 685, 732, 732, 738, 738, 738, 738, 768, 768]}}, "density_of_states": {"bin_width_cm-1": 40, "percent_of_modes": [0, 1, 5, 4, 8, 6, 8, 5, 9, 3, 5, 2, 5, 5, 5, 11, 3, 5, 11, 0]}, "mean_frequency_cm-1": 427, "mean_frequency_by_element_cm-1": {"Ca": 208, "Ge": 288, "Se": 337, "O": 502}, "debye_temperature_of_the_mean_frequency_K": 819, "widest_gap_cm-1": 36, "branch_groups": [{"branches": 30, "range_cm-1": [0, 456], "kinetic_energy_percent": {"O": 48, "Ca": 20, "Ge": 18, "Se": 15}}, {"branches": 24, "range_cm-1": [492, 769], "kinetic_energy_percent": {"O": 90}}], "zero_point_energy_meV_per_atom": 79.4, "vibrational_free_energy_meV_per_atom": {"50 K": 79, "100 K": 78, "200 K": 72, "298 K": 59, "600 K": -13, "1000 K": -162}, "vibrational_entropy_J_per_K_mol_atoms": {"50 K": 0.7, "100 K": 3.1, "200 K": 9.3, "298 K": 15.4, "600 K": 29.6, "1000 K": 41.5}, "isochoric_heat_capacity_J_per_K_mol_atoms": {"50 K": 1.7, "100 K": 5.7, "200 K": 12.8, "298 K": 17.4, "600 K": 22.5, "1000 K": 24.0}, "isochoric_specific_heat_at_298_K_J_per_g_K": 0.544, "mean_on_site_force_constant_N_per_m": {"Ca": 116, "Ge": 469, "Se": 707, "O": 271}, "rms_displacement_along_one_axis_at_298_K_Å": {"Ca": 0.08, "Ge": 0.063, "Se": 0.059, "O": 0.076}, "rms_displacement_along_one_axis_at_0_K_Å": {"Ca": 0.048, "Ge": 0.034, "Se": 0.031, "O": 0.052}, "rms_displacement_by_axis_at_298_K_Å": {"Ca": {"c": 0.07, "perpendicular to c": 0.084}, "Ge": {"c": 0.075, "perpendicular to c": 0.056}, "Se": {"c": 0.067, "perpendicular to c": 0.054}, "O": {"c": 0.081, "perpendicular to c": 0.074}}}, "ground_state": {"method": "r²SCAN", "program": "dft", "energy_above_hull_meV_per_atom": 83, "magnetic_order": "none"}, "notes_on_the_results": {"notes": ["The zone's boundary is listed only where a wave doubles the cell. The softest mode there has 35% of its kinetic energy on O, 29% on Se and 27% on Ge, and moves the atoms mostly perpendicular to c."]}, "run_times": {"this_property": ["r²SCAN single point (18 atoms, 96 k-points): 14 s on 4 vCPUs (Intel Xeon).", "r²SCAN single point, 47 runs: from 6 s (18 atoms, 96 k-points) to 39 s (36 atoms, 48 k-points) on 16 vCPUs, summing to 16 min.", "r²SCAN DFPT permittivity and Born charges with their ground state (18 atoms, 75 k-points, further k-points of its own for the field's response): 20 s on 16 vCPUs (Intel Xeon).", "phonopy, phonon spectrum and thermal properties from given force constants (18 atoms): 6 s on 4 vCPUs (AMD EPYC).", "phonopy, phonon density of states from given force constants (18 atoms): 3 s on 4 vCPUs (AMD EPYC).", "phonopy, phonon dispersion from given force constants (18 atoms): 2 s on 4 vCPUs (AMD EPYC).", "Together these used 4.5 vCPU-hours."]}}